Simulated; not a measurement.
{"formula": "C13H16O4", "space_group": "P2_1", "property": "orbital make-up of the electronic states", "method": {"name": "r²SCAN+rVV10, with Löwdin's projections of the states", "program": "our DFT code", "known_error": "In our tests on 61 crystals, our DFT code and VASP agreed within 0.05 eV on a centre and 1 point on a share nine times in ten, but another choice of orbitals often changes a share by 10 to 60% of itself, and typically moves a centre by 0.1 eV, or by 0.3 for an early metal's d and 0.7 for a metal's p."}, "notes": ["Our DFT code projects the states on free atoms' orbitals, made orthogonal by Löwdin's method, and our own script averages over energy, so counts and shares are approximate.", "A shell's centre is the mean energy of the middle 80% of its filled states, over all its element's atoms, and its marks are the means around their 10% and 90% points. Its count includes its share of the bonds, so a formally empty shell has one too.", "What a shell has below the lowest energy that is counted, as in the 2s bands of N, O and F, is left out, so its count can be short.", "Energies are from the valence-band top, and states are counted down to −12 eV. A shell may have gaps between its marks, so its centre is a mean and needn't be a level. Weight in a distant band can pull a mark far out, and the centre too.", "The shares of the highest filled and the lowest empty state are means over any states that are degenerate with them. Those within 0.3 eV can differ, since a flatter band nearby can outweigh that state.", "The rest of the states lies in shells that aren't named, such as most elements' outer s, or in no orbital, as between the atoms.", "The remaining notes are on the crystal's structure and ground state.", "In a crystal of molecules, the gap in r²SCAN+rVV10 was typically 35 to 45% narrower than by G₀W₀ in our tests."], "values": {"filled_shells": {"C 2p": {"electrons_per_atom": 2.8, "centre_eV": -4.59, "lower_mark_eV": -8.7, "upper_mark_eV": -1.0}, "H 1s": {"electrons_per_atom": 0.7, "centre_eV": -4.83, "lower_mark_eV": -9.3, "upper_mark_eV": -2.1}, "O 2p": {"electrons_per_atom": 4.5, "centre_eV": -3.73, "lower_mark_eV": -8.0, "upper_mark_eV": -0.9}}, "shares_within_0.3_eV_of_the_valence_band_top_percent": {"C 2p": 84, "O 2p": 9, "H 1s": 5, "the rest": 2}, "shares_within_0.3_eV_of_the_conduction_band_bottom_percent": {"C 2p": 59, "O 2p": 25, "H 1s": 7, "the rest": 9}, "shares_of_the_highest_filled_state_percent": {"C 2p": 80, "O 2p": 13, "H 1s": 5, "the rest": 2}, "shares_of_the_lowest_empty_state_percent": {"C 2p": 56, "O 2p": 25, "H 1s": 9, "the rest": 9}}, "structure": {"cell": {"a": 7.689, "b": 6.241, "c": 11.865, "beta": 95.84}, "sites": [["C", "2a", 0.0103, 0, 0.2803], ["C", "2a", 0.0348, 0.7123, 0.7821], ["C", "2a", 0.1204, 0.3167, 0.1677], ["C", "2a", 0.1308, 0.2444, 0.048], ["C", "2a", 0.1475, 0.3809, 0.6905], ["C", "2a", 0.2101, 0.6044, 0.5208], ["C", "2a", 0.2403, 0.4233, 0.6039], ["C", "2a", 0.2686, 0.8501, 0.6853], ["C", "2a", 0.2491, 0.1185, 0.006], ["C", "2a", 0.2804, 0.8639, 0.2301], ["C", "2a", 0.3096, 0.8068, 0.5666], ["C", "2a", 0.3681, 0.803, 0.1284], ["C", "2a", 0.4079, 0.0148, 0.0668], ["H", "2a", 0.0235, 0.3014, 0.9887], ["H", "2a", 0.0712, 0.6427, 0.5044], ["H", "2a", 0.0979, 0.0397, 0.3558], ["H", "2a", 0.0938, 0.4888, 0.1673], ["H", "2a", 0.1436, 0.6913, 0.8481], ["H", "2a", 0.1907, 0.2541, 0.7494], ["H", "2a", 0.2421, 0.2899, 0.2222], ["H", "2a", 0.2275, 0.0808, 0.9161], ["H", "2a", 0.2568, 0.562, 0.4397], ["H", "2a", 0.272, 0.9441, 0.5123], ["H", "2a", 0.2854, 0.6987, 0.0719], ["H", "2a", 0.3581, 0.3297, 0.5984], ["H", "2a", 0.4508, 0.7864, 0.5687], ["H", "2a", 0.4759, 0.1227, 0.1291], ["H", "2a", 0.4901, 0.721, 0.1561], ["H", "2a", 0.4988, 0.9736, 0.0053], ["O", "2a", 0.0931, 0.8439, 0.693], ["O", "2a", 0.1045, 0.8701, 0.2067], ["O", "2a", 0.3554, 0.9195, 0.3199], ["O", "2a", 0.3738, 0.8825, 0.7662]], "relaxed_in": "r²SCAN+rVV10", "starting_structure": "a measured one from the Crystallography Open Database"}, "ground_state": {"method": "r²SCAN+rVV10", "program": "our DFT code", "energy_above_hull_meV_per_atom": 209, "magnetic_order": "none"}, "notes_on_the_results": {"notes": ["The remaining notes are on the crystal's structure and ground state.", "Its volume ends 5% smaller than in the measured structure from which it began. The calculation leaves out thermal and zero-point expansion."]}, "run_times": {"this_property": ["Our DFT code, r²SCAN+rVV10 single point with density of states (66 atoms, 48 k-points, 360-point k-mesh for the density of states): 1.7 min on 16 vCPUs (AMD EPYC)."]}}